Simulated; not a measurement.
{"formula": "CsCl", "space_group": "Pm-3m", "property": "sound speeds, the Debye temperature, and rough estimates of the thermal conductivity", "method": {"name": "Christoffel's equation for sound, starting from the crystal as relaxed in LAK", "program": "VASP 6.6.1", "run_in": "LAK", "by_quantity": ["Debye temperature, longitudinal speed of sound, transverse speed of sound: LAK, from the elastic constants"], "in_general": "The elastic constants, from strained cells in the ground state's own method, give the speeds and the Debye temperature. Cahill's model gives the conductivity of a glass, and Slack's formula a rough one for the crystal, with no scattering calculated and the anharmonicity guessed from Poisson's ratio. In our test on 51 measured crystals, with r²SCAN's elastic constants, Slack's was typically off by a factor of 2.6, either way. The ground state's own program gives the stresses. Our own scripts fit the elastic constants to them, and apply the published formulas."}, "values": {"longitudinal_sound_speed_of_a_polycrystal_in_km/s": 3.13, "shear_sound_speed_of_a_polycrystal_in_km/s": 1.74, "Debye_mean_of_the_sound_speeds_in_km/s": 1.93, "highest_sound_speed_in_any_direction_in_km/s": 3.25, "lowest_sound_speed_in_any_direction_in_km/s": 1.64, "acoustic_impedance_of_a_polycrystal_in_MRayl": 12.4, "Debye_temperature_from_the_elastic_constants_in_K": 176, "least_lattice_thermal_conductivity_at_300_K_by_Cahill's_model_in_W/(m_K)": 0.33, "lattice_thermal_conductivity_at_300_K_by_Slack's_formula_in_W/(m_K)": 3.7}, "structure": {"cell": {"a": 4.133}, "sites": [["Cs", "1a", 0, 0, 0], ["Cl", "1b", 0.5, 0.5, 0.5]], "relaxed_in": "LAK", "starting_structure": "a measured one from the Crystallography Open Database"}, "notes_on_the_results": {"notes": ["Sound, from the elastic constants by VASP's LAK: in a polycrystal 3.13 km/s lengthwise and 1.74 in shear, from a bulk modulus of 22.9 GPa, a shear modulus of 12.0 GPa and a density of 3.96 g/cm³. Its acoustic impedance is 12.4 MRayl.", "The three waves' speeds in km/s are 3.25, 1.64 and 1.64 along a. Over all directions they range from 1.64 to 3.25.", "Debye temperature: 176 K, from a mean speed of 1.93 km/s, which is over the single crystal's directions and weights the slowest waves most.", "Cahill's model gives 0.33 W/(m K) at 300 K for the conductivity that its lattice would have as a glass, which is roughly the least that it could have.", "Slack's formula gives 3.7 W/(m K) at 300 K, for 2 atoms in the primitive cell and a Grüneisen parameter of 1.64, which is only guessed from Poisson's ratio, 0.28. No scattering of phonons was calculated."]}, "run_times": {"this_calculation": ["The learned potential PET-OMat, finite-difference Hessian to precondition DFT's relaxation, 2 runs (2 atoms): 1 s each on 4 vCPUs (AMD EPYC).", "VASP, LAK relaxation in a fixed cell for the elastic constants, 2 runs (2 atoms, 256 k-points, 1 step): 33 to 34 s each on 4 vCPUs (AMD EPYC).", "Together these used 4.6 vCPU-minutes."]}}